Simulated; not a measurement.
{"formula": "MgNb2Rh2", "space_group": "P4/mbm", "property": "relaxed structure and formation energy", "method": {"name": "r²SCAN", "program": "dft", "known_error": "On alloys and other crystals with few anions or none in our tests, it missed measured formation enthalpies by 0.05 eV per atom and volumes by 1.5% on average. Its competing phases and elements may have used any of our builds. Put on one zero, their energies agreed within 0.13 meV per atom in nine of ten, but about one magnetic run in fifty ended in another state."}, "notes": ["A learned potential took the relaxation's first steps, and DFT finished it. No distortion of lower symmetry was looked for, except any that an order of spins or orbitals brings, so the crystal may be unstable against one.", "The hull is built from a list of measured and predicted phases of these elements, in the same method. Most of those were relaxed by a learned potential and then loosely by DFT, which in a few left the potential's cell as it was.", "In our tests the cohesive energies of 22 transition metals missed by 0.4 eV per atom on average, and a compound carries its elements' errors in proportion.", "The states at the Fermi level are averaged over about 0.1 eV.", "The formation energy is relative to hcp Mg, bcc Nb and fcc Rh.", "Our list of phases has no other structure of this formula, so none was compared."], "values": {"formation_energy_eV_per_atom": -0.346, "energy_above_hull_meV_per_atom": 143, "cohesive_energy_eV_per_atom": 5.44, "band_gap_eV": 0.0, "states_at_fermi_level_per_eV_per_atom": 0.68, "unenhanced_sommerfeld_coefficient_mJ_per_K2_per_mol_of_atoms": 1.61, "density_g_per_cm3": 8.13, "volume_Å3_per_atom": 17.0, "magnetic_order": "none", "dimensions_of_bonding": 3, "is_polar": false, "nearest_neighbours_Å": {"Nb–Rh": 2.65, "Mg–Mg": 2.94}, "neighbours": {"Mg": "2 Mg at 2.94 Å, 4 Rh at 2.98 Å and 8 Nb at 3.20 Å", "Nb": "6 Rh (2 at 2.65 and 4 at 2.69 Å), 2 Nb at 2.94 Å and 4 Mg at 3.20 Å", "Rh": "6 Nb (2 at 2.65 and 4 at 2.69 Å), 3 Rh (1 at 2.80 and 2 at 2.94 Å) and 2 Mg at 2.98 Å"}, "lowest_mixture_of_other_formulas": [{"formula": "Mg2NbRh3", "space_group": "P-3m1", "share_of_atoms": 0.6, "formation_energy_eV_per_atom": -0.604, "structure_is_by_analogy": true}, {"formula": "Nb3Rh", "space_group": "Pm-3n", "share_of_atoms": 0.4, "formation_energy_eV_per_atom": -0.315, "structure_is_from": "the Materials Project"}], "energy_above_that_mixture_meV_per_atom": 143}, "structure": {"cell": {"a": 7.602, "c": 2.941}, "sites": [["Mg", "2a", 0, 0, 0], ["Nb", "4h", 0.1645, 0.6645, 0.5], ["Rh", "4g", 0.3696, 0.8696, 0]], "relaxed_in": "r²SCAN", "before_relaxation": {"source": "a calculated one from the Alexandria database", "space_group": "P4/mbm", "cell": {"a": 7.67, "c": 2.955}, "sites": [["Mg", "2a", 0, 0, 0], ["Nb", "4h", 0.1648, 0.6648, 0.5], ["Rh", "4g", 0.3698, 0.8698, 0]]}}, "notes_on_the_results": {"notes": ["No lower state came from starting with parallel or opposed spins."]}, "run_times": {"relaxation_and_ground_state": ["The learned potential PET-MAD, first guess at the structure, which DFT may not use (10 atoms): 15 s on 4 vCPUs (AMD EPYC).", "r²SCAN single point, 10 runs: from 10 s (10 atoms, 192 k-points, light settings) to 48 s (20 atoms, 96 k-points, spin-polarised, light settings) on 4 vCPUs (Intel Xeon), summing to 4.6 min.", "r²SCAN single point (20 atoms, 96 k-points, spin-polarised, light settings): 16 s on 16 vCPUs (Intel Xeon).", "r²SCAN relaxation (10 atoms, 224 k-points, 8 steps): 27 s on 4 vCPUs (Intel Xeon).", "r²SCAN single point with band energies (10 atoms, 252 k-points, bands at 138 k-points): 9 s on 16 vCPUs (Intel Xeon).", "Together these used 28 vCPU-minutes."]}}